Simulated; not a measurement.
{"formula": "InAlAs2", "space_group": "R3m", "property": "Seebeck coefficient against doping and temperature", "of": {"carriers": "holes"}, "method": {"name": "Boltzmann equation at a constant relaxation time, on r²SCAN's bands with spin–orbit coupling and without rVV10", "program": "The DFT code and BoltzTraP2 26.3.1"}, "notes": ["BoltzTraP2 interpolated the bands from 226 k-points that symmetry leaves distinct, and misses further points near the edges by about 1 meV.", "Each mass is that of one parabolic band with as many holes and the same conductivity or Seebeck coefficient.", "The values without an axis are for grains of all orientations side by side.", "While one sign of carrier conducts, the coefficient depends on how the relaxation time changes with energy, and not on its length. The second set of values has scattering in proportion to the density of states, which in doped crystals missed measurements by more, nearly always falling short, and sometimes had the wrong sign.", "Doping only moves the Fermi level in the static crystal's bands, which is crude at 10²¹ per cm³. Phonon drag and polarons are left out, and whether the crystal can be so doped or so heated isn't calculated."], "caution": "Some of these results are doubtful; see the notes after them.", "values": {"net_doping_per_cm3": [1e+18, 1e+19, 1e+20, 1e+21], "seebeck_coefficient_microvolt_per_K": {"300 K": [375, 202, 102, 36], "600 K": [531, 340, 182, 72], "900 K": [614, 423, 242, 106]}, "seebeck_coefficient_with_scattering_by_density_of_states_microvolt_per_K": {"300 K": [276, 103, 34, 13], "600 K": [406, 217, 81, 29], "900 K": [423, 297, 133, 48]}, "seebeck_coefficient_by_axis_microvolt_per_K": {"a": {"300 K": [372, 198, 100, 34], "600 K": [527, 336, 179, 68], "900 K": [610, 418, 238, 100]}, "c": {"300 K": [420, 240, 114, 48], "600 K": [564, 370, 199, 93], "900 K": [638, 453, 268, 132]}}, "conductivity_over_relaxation_time_1e18_per_ohm_m_s": {"300 K": [0.079, 0.7, 5.1, 40], "600 K": [0.057, 0.55, 4.9, 39], "900 K": [0.049, 0.48, 4.5, 38]}, "conductivity_over_relaxation_time_by_axis_1e18_per_ohm_m_s": {"a": {"300 K": [0.11, 0.96, 6.7, 50], "600 K": [0.076, 0.73, 6.4, 49], "900 K": [0.064, 0.63, 5.9, 47]}, "c": {"300 K": [0.019, 0.19, 1.9, 18], "600 K": [0.019, 0.19, 1.9, 18], "900 K": [0.019, 0.19, 1.9, 19]}}, "undoped_seebeck_coefficient_microvolt_per_K": {"600 K": -586, "900 K": -394}, "undoped_seebeck_coefficient_with_scattering_by_density_of_states_microvolt_per_K": {"600 K": -852, "900 K": -568}, "undoped_seebeck_coefficient_by_axis_microvolt_per_K": {"a": {"600 K": -512, "900 K": -335}, "c": {"600 K": -796, "900 K": -558}}, "undoped_conductivity_over_relaxation_time_1e18_per_ohm_m_s": {"600 K": 0.00013, "900 K": 0.0069}, "undoped_conductivity_over_relaxation_time_by_axis_1e18_per_ohm_m_s": {"a": {"600 K": 0.00014, "900 K": 0.0076}, "c": {"600 K": 0.0001, "900 K": 0.0055}}, "undoped_carriers_of_each_sign_per_cm3": {"600 K": 390000000000000.0, "900 K": 2.7e+16}, "fermi_level_below_the_valence_band_top_eV": {"300 K": [-0.04, 0.02, 0.13, 0.38], "600 K": [-0.17, -0.05, 0.1, 0.36], "900 K": [-0.33, -0.15, 0.05, 0.35]}, "conductivity_mass_in_electron_masses": {"300 K": [0.35, 0.4, 0.55, 0.71], "600 K": [0.5, 0.51, 0.58, 0.73], "900 K": [0.58, 0.59, 0.62, 0.74]}, "seebeck_mass_in_electron_masses": {"300 K": [0.4, 0.45, 0.79, 1.2], "600 K": [0.67, 0.7, 0.88, 1.2], "900 K": [0.88, 0.89, 0.99, 1.3]}, "highest_power_factor_over_relaxation_time_1e10_W_per_m_K2_s": {"300 K": 6.2, "600 K": 21, "900 K": 42}, "doping_at_that_power_factor_per_cm3": {"300 K": 3e+20, "600 K": 5e+20, "900 K": 1e+21}, "seebeck_coefficient_at_that_power_factor_microvolt_per_K": {"300 K": 65, "600 K": 99, "900 K": 106}, "with_a_coefficient_of_at_least_100_microvolt_per_K": {"highest_power_factor_over_relaxation_time_1e10_W_per_m_K2_s": {"300 K": 5.3, "600 K": 21}, "doping_at_that_power_factor_per_cm3": {"300 K": 1e+20, "600 K": 5e+20}, "seebeck_coefficient_at_that_power_factor_microvolt_per_K": {"300 K": 100, "600 K": 101}}, "gap_of_these_bands_eV": 1.02}, "structure": {"cell": {"a": 4.149, "c": 20.368}, "sites": [["In", "3a", 0, 0, 0], ["Al", "3a", 0, 0, 0.4989], ["As", "3a", 0, 0, 0.1293], ["As", "3a", 0, 0, 0.6186]], "relaxed_in": "r²SCAN+rVV10", "starting_structure": "a guess, made by putting other elements into another crystal's structure, and relaxing or resizing it with learned potentials"}, "ground_state": {"method": "r²SCAN+rVV10", "program": "dft", "energy_above_hull_meV_per_atom": 25, "magnetic_order": "none"}, "notes_on_the_results": {"notes": ["The bands have a gap of 1.02 eV, against a gap of 1.12 eV without spin–orbit coupling.", "Within 0.3 eV of their top, the valence bands have maxima at Γ (one valley) and at Γ (one valley, 0.14 eV lower).", "The undoped values hang on the gap, and the coefficient above all on the assumption that electrons and holes have the same relaxation time. At 600 and 900 K they hold only for a perfect crystal, since a real one's defects can outnumber so few carriers. At 600 K the coefficient can be tens of μV/K off, since the sums count no state over 18 kT from the Fermi level. At 300 K the gap is too wide for the sums to give them.", "The highest power factor is sought among the dopings of 10¹⁷ to 10²¹ per cm³ that give the coefficient the carriers' own sign, and leave the Fermi level within 0.5 eV of the gap. At 900 K it is still rising at one of those limits. At 300 and 600 K its coefficient is under 100 μV/K in size, so the carriers' own conduction of heat would leave a poor thermoelectric.", "The remaining notes are on the crystal's structure and ground state.", "The crystal lies 25 meV per atom above another structure of this formula, one from Alexandria in space group I-42d.", "At its size, the gap in r²SCAN+rVV10 is typically 20 to 40% too narrow, by our tests, and can be under half the real one."], "on_the_method": {"known_error": "In our only tests with gaps over 1 eV in r²SCAN, on three oxides and TiCoSb, whose gaps reach 2.2 eV, it fell short of all 14 measured coefficients, typically by a third."}}, "run_times": {"this_property": ["r²SCAN single point, 2 runs (4 atoms): 5 s (108 k-points) and 5 s (392 k-points) on 4 vCPUs (AMD EPYC).", "r²SCAN single point with band energies, 2 runs (4 atoms, 108 k-points): 5 s (bands at 68 k-points) and 6 s (bands at 3 k-points) on 4 vCPUs (AMD EPYC).", "r²SCAN+SOC single point with band energies, 3 runs (4 atoms, 108 k-points): from 19 s (bands at 48 k-points) to 30 s (bands at 26 k-points) on 4 vCPUs, summing to 78 s.", "r²SCAN+SOC single point with band energies (4 atoms, 108 k-points, bands at 108 k-points): 13 s on 16 vCPUs (AMD EPYC).", "BoltzTraP2, band interpolation and Boltzmann transport (4 atoms, 10 bands, 226 irreducible k-points): 18 s on 4 vCPUs (Intel Xeon).", "BoltzTraP2, band interpolation and search for valleys (4 atoms, 10 bands, 226 irreducible k-points): 23 s on 4 vCPUs (Intel Xeon).", "Together these used 13 vCPU-minutes."]}}